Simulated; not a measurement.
{"formula": "Fe2ZrI8", "space_group": "C2/m", "property": "effective masses", "method": {"name": "r²SCAN+U+rVV10 without spin–orbit coupling or phonons, as the bare bands' conductivity masses, averaged over each edge's carriers at 300 K", "program": "The DFT code and BoltzTraP2 26.3.1"}, "notes": ["A carrier's mass is the harmonic mean over directions.", "The distance to the next band is the least at one k-point, among the states within 0.1 eV of the edge.", "Spin–orbit coupling on its heavy atoms can change the masses markedly.", "The moments are held in their order, which a real crystal may have lost at 300 K. Another order, even of nearly the same energy, can halve or double a heavy mass.", "Values are capped at 50 mₑ. A heavier mass is only rough, and the interpolation's noise can make it far too light.", "These masses can depend strongly on the U, and with the same U two codes differed by a quarter in one of our tests. Real carriers in such a crystal may hop as small polarons, which are left out.", "The remaining notes are on the crystal's structure and ground state.", "In our tests on five chlorides and bromides, the gap in r²SCAN with a U was up to 1.5 eV too narrow.", "With spin–orbit coupling a gap in r²SCAN+U+rVV10 is usually too narrow, so it needn't be nearer the real one than the gap without.", "r²SCAN+U+rVV10 can choose the wrong magnetic order, or give one to a crystal that really has none."], "caution": "Some of these results are doubtful; see the notes after them.", "values": {"electron_mass_mₑ": 19, "electron_masses_by_direction_mₑ": {"along b": 9.0, "at 3° from a": 22, "at 3° from the normal to the ab plane": "over 50"}, "electron_density_of_states_mass_mₑ": 7.1, "effective_density_of_conduction_states_at_300_K_per_cm3": 4.8e+20, "distance_to_the_next_conduction_band_of_its_spin_eV": 0.18, "hole_mass_mₑ": 2.2, "hole_masses_by_direction_mₑ": {"along b": 1.3, "along a": 1.7, "normal to the ab plane": 37}, "hole_density_of_states_mass_mₑ": 3.2, "effective_density_of_valence_states_at_300_K_per_cm3": 1.4e+20, "distance_to_the_next_valence_band_of_its_spin_eV": 0.0}, "structure": {"cell": {"a": 13.664, "b": 8.541, "c": 10.236, "beta": 134.02}, "sites": [["Fe", "4i", 0.0135, 0, 0.6674], ["Zr", "2a", 0, 0, 0], ["I", "4i", 0.2136, 0, 0.679], ["I", "4i", 0.2794, 0, 0.3114], ["I", "8j", 0.0385, 0.2493, 0.8425]], "relaxed_in": "r²SCAN+U+rVV10 (U = 2.5 eV on Fe)", "starting_structure": "a calculated one from the Alexandria database"}, "ground_state": {"method": "r²SCAN+U+rVV10", "program": "dft", "energy_above_hull_meV_per_atom": 51, "magnetic_order": "antiferromagnetic"}, "notes_on_the_results": {"notes": ["Electrons: 9.00 mₑ along b, 22.0 at 3° from a and 230 at 3° from the normal to the ab plane, with a harmonic mean of 18.6. Their density-of-states mass, with all bands and valleys, is 7.11 mₑ. At the edge's own wavevector, the next band of its spin lies 0.18 eV higher. Among the states within 0.1 eV of the edge, that vertical distance is no smaller.", "The magnetic cell is twice as large as the crystal's primitive cell. That folds the bands, so the next band can be the same one, brought from another wavevector.", "The remaining notes are on the crystal's structure and ground state.", "The crystal's relaxation moved far from the starting structure.", "The ground state's band edges weren't searched for again with spin–orbit coupling, so its gap with that may be too wide."], "on_the_method": {"known_error": "We have no test on magnets or on bands as narrow as its electrons', whose masses depend strongly on the functional and the U, and whose real carriers often hop as small polarons."}}, "run_times": {"this_property": ["r²SCAN+U+rVV10 single point with band energies, 6 runs (22 atoms, 50 k-points, spin-polarised): from 91 s (bands at 21 k-points) to 8.4 min (bands at 320 k-points) on 16 vCPUs (Intel Xeon), summing to 32 min.", "BoltzTraP2, band interpolation and Boltzmann transport (22 atoms, 30 bands, 407 irreducible k-points): 17 s on 4 vCPUs (AMD EPYC).", "Together these used 8.5 vCPU-hours."]}}